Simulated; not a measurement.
{"formula": "Na4MgTeO6", "space_group": "C2", "property": "point defect", "of": {"defect": "Ca on Na's site", "site": ["Na", "2a", 0, 0.3177, 0]}, "method": {"name": "HSE06 supercell at one k-point, with the atoms held where r²SCAN left them after a search in PBEsol, and corrected for its size", "program": "VASP 6.6.1, with our DFT code for the band gap and the permittivities, and pydefect 0.10.1 for the correction"}, "notes": ["VASP then ran HSE06 on three of the defect's structures and on the perfect cell, with the atoms held. Those are the states that were stable in r²SCAN or might become so, and the hybrid hasn't tested any other charge. The valence-band top is the perfect cell's highest level, moved by r²SCAN's step from its k-point to the true top, and the gap of 4.6 eV is HSE06's by our DFT code. These values leave out spin–orbit coupling, which hardly changes the ground state's gap.", "This Ca has its usual valence at a charge of +1, so at −1 the last electrons may be trapped on the host's atoms beside it. Only the nearest neighbours are listed, so longer bonds may be left out.", "The remaining notes are on the crystal's structure and ground state.", "The gap in r²SCAN is typically 20 to 30% too narrow, by our tests."], "caution": "Some of these results are doubtful; see the notes after them.", "values": {"host_band_gap_eV": 4.6, "stable_charges": null, "transition_levels": [{"charges": "+1/-1", "above_valence_band_eV": null, "below_conduction_band_eV": null}]}, "structure": {"cell": {"a": 5.449, "b": 9.397, "c": 5.67, "beta": 109.25}, "sites": [["Na", "2a", 0, 0, 0], ["Na", "2a", 0, 0.3177, 0], ["Na", "2a", 0, 0.6637, 0], ["Na", "2b", 0, 0.1597, 0.5], ["Mg", "2b", 0, 0.8273, 0.5], ["Te", "2b", 0, 0.4927, 0.5], ["O", "4c", 0.2001, 0.6477, 0.7077], ["O", "4c", 0.225, 0.4811, 0.296], ["O", "4c", 0.2361, 0.351, 0.709]], "relaxed_in": "r²SCAN", "starting_structure": "a guess, made by putting other elements into another crystal's structure, and relaxing or resizing it with learned potentials"}, "ground_state": {"method": "r²SCAN", "program": "our DFT code", "energy_above_hull_meV_per_atom": 0, "magnetic_order": "none"}, "notes_on_the_results": {"notes": ["Charges from +1 to −1 were calculated, in a supercell of 96 atoms whose images lie 10.9 Å apart. There, at one mean-value k-point, away from Γ, VASP relaxed 13 defect structures with PBEsol, and then, with r²SCAN, the best at each charge that the defect held. A relaxation stops, often at its first step in the second functional, once it is predicted to gain under 4 meV more in the first or 8 meV in the second, and that gain is counted. One that runs out of steps may have up to 50 meV left. The size correction (after Kumagai and Oba) uses a static permittivity of 6.8 to 10.8 by axis. Of three sites it is on the one that is lowest at a charge of +1, by 0.02 and 0.13 eV in PBEsol. Its other charges were started only there, and on another site its levels may differ. Of the four sites that Na has, only three were calculated.", "As the Fermi level rises through the gap, the defect's charge seems to go from +1 to −1. (+1/−1) isn't settled: at a charge of 0, the study in r²SCAN, with self-interaction taken out, traps its electron, and the hybrid binds it less than that study does, and by under 0.6 eV if at all, on a structure from that study. Whatever that state's energy, the charges +1 and −1 cross 4.35 eV above the valence-band top and 0.25 eV below the conduction-band bottom, so the donor level is at least that deep. The charge of −1 may not be stable at all, since the state at a charge of 0 may lie lower.", "Counting from the valence-band top, the study from r²SCAN's energies, in the same gap, has (+1/0) at 3.52 eV. That study's energy at a charge of 0 isn't plain r²SCAN's, whose self-interaction tends to spread a carrier. The trapped electron's energy is taken from its orbital, as calculated in the same structure without that carrier. Not all of that study's levels are settled.", "At a charge of +1, it has 6 O at 2.31 to 2.40 Å, where Na had 6 O at 2.31 to 2.49 Å. At a charge of −1, it has 6 O at 2.20 to 2.47 Å, where Na had 6 O at 2.31 to 2.49 Å.", "With self-interaction taken out, the study in r²SCAN traps an electron 1.09 eV from the conduction-band bottom, at a charge of 0. Methods can differ by half an eV or more on such a carrier, even on one structure.", "These further numbers aren't settled. A state at a charge of 0 isn't counted, since a carrier is bound less than in r²SCAN with its self-interaction taken out. If it is counted, then by HSE06's own states, at +1, 0 and −1, the metastable (+1/0) lies 0.17 eV below the conduction-band bottom.", "No starting structure put a second electron into the first one's distortion, so a state with two may lie lower than any here, which would deepen its level or add one.", "HSE06 often makes so wide a gap too narrow, by a few tenths of an eV or, in the widest, by over 2 eV, so levels may lie further from one edge or both than is given, and one just inside the true gap may be missed.", "Another form of this crystal is 1 meV per atom lower, so this one may be unstable to a distortion that this supercell can't hold."], "on_the_method": {"known_error": "Twenty donors' levels were 0.13 eV from measured ones on average, but the eight deeper than 0.1 eV were 0.3 off and the worst 1.2."}}, "run_times": {"this_property": ["Our DFT code, r²SCAN single point (12 atoms, 84 k-points): 12 s on 4 vCPUs (Intel Xeon).", "Our DFT code, HSE06 single point with band energies (12 atoms, 36 k-points, bands at 1 k-point): 48 s on 16 vCPUs (Intel Xeon).", "Our DFT code, r²SCAN single point with band energies (12 atoms, 135 k-points, bands at 4 k-points): 17 s on 4 vCPUs (Intel Xeon).", "Our DFT code, r²SCAN DFPT Γ-point phonons, permittivity and Born charges with their ground state (12 atoms, 84 k-points, further k-points of its own for the field's response): 41 s on 16 vCPUs (Intel Xeon).", "pydefect, finite-size charge corrections, 18 runs: 1 to 3 s each on 4 vCPUs, summing to 34 s.", "Its runs, timed or not, include those on the perfect crystal, and the semilocal search for the defect's structures."]}}